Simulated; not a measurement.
{"film": "amorphous Ga–Zn oxide (Ga:Zn = 1:1)", "defect": "one added F", "series": "Added F atoms in amorphous Ga–Zn oxide (Ga:Zn = 1:1), from site to site", "method": "Plane-wave PAW DFT in our DFT code, at the one k-point (¼, ¼, ¼) and at the film's own fixed lattice. r²SCAN found the structures, with the middle of a smooth cutoff at 330 eV in the searches and then at 540 eV. HSE06, DD-PBE0 and HISS are single points at those structures, at 510 eV. DD-PBE0 has 1/ε∞ = 0.306 of exact exchange, by the film's calculated ε∞, and HISS is a double range-separated hybrid. An even number of electrons was relaxed without spin, and then tested for a lower magnetic state in r²SCAN, but not in the hybrids. \"HSE06, relaxed\" is no single point, but has each structure converged again in HSE06. At each charge DFT relaxed starting structures about the site. Where a first round of those gave a form of the wanted sort, with an even number of electrons, a learned potential proposed more. The lowest form of that sort was taken, which needn't be the lowest in the cell. Where hops were searched, it then settled, step by step, into any lower minimum that it reaches with its charge kept, either over less than 0.2 eV or, if that minimum is no hop away, by a way no higher than its lowest hop. The film wasn't annealed about it. Only the ion F⁻ was searched, between the film's atoms or in the place of an O that it pushes out. The first starts lay within about 3.5 Å of the chosen O, and were followed wherever they relaxed to. A formation energy has the Fermi level at the same method's conduction edge, counts F from ½F₂ at rest, and has Kumagai and Oba's correction for a charge's images. The edges are from a 2×2×2 mesh through Γ. Electrons that spread over more than a quarter of the atoms are the band's, and give no value. Atoms' charges and spins, lengths and harmonic wavenumbers are r²SCAN's, the last with all but the defect's own atoms held. A free energy adds the ideal gases, those atoms' modes and an O₂'s spin states, less the chosen O's three modes for each O of the film that those atoms include or replace, and no other change in the film's vibrations or edges. To see whether the glass itself had relaxed, each of r²SCAN's forms was undone and relaxed, which can miss a gain. A form one hop away wasn't, and may include one. It's the end of a hop that was recorded, and others may end lower. In, Ga and Zn count as bonded to O, F or N within 2.65, 2.35 and 2.5 Å, and to Cl within 0.35 more. Two anions are bonded within 2.1 Å, or 2.3 with Cl. A metal's count of O leaves out an added O₂. Its bond to O is broken or made if it passes that length by 0.15 Å on both sides. Coordinates are in Å from the middle of the defect's anions, or from the O that has most of a lone hole, as are a form's distances to the chosen site and to other forms. The film's change leaves out any atom that is added or taken out, with its bonds.", "film's_making": "The film is modelled by 8 cubic, periodic and stoichiometric cells of 162 atoms, with no surface and no hydrogen of their own. A learned potential cooled each from a melt, at 10 K/ps from 1,900 to 700 K, at no pressure. r²SCAN relaxed the cells to zero pressure, though a cube keeps a shear stress of about 1 GPa, and aged them: it put a vacancy (neutral, and +2) or a proton at each O, or a hydride beside each metal atom, relaxed, undid that and relaxed again, and kept any form that was over 0.04 eV lower with no O–O or metal–metal bond. A wider search can still find lower ones. A sputtered or ALD film isn't made so, and its structure may differ.", "known_errors": "At 30 sites of ten such defects in three compositions, r²SCAN's search was repeated with up to twice the starts and other random shakes. Of their 55 forms, 51 kept their energy within 0.05 eV. The other four differed by 0.3 to 0.5 eV (20 to 35% of r²SCAN's mean gap), two each way, so a search can miss a lower form. In cells four times as large, relaxed again in r²SCAN at the lower cutoff and with no new search, 55 formation energies moved by 0.13 eV, and 39 levels by 0.12 (root mean squares; both about 9% of that gap). Those of charged added O, of two holes and of two trapped electrons moved by up to 0.5. At the same structures, 16 r²SCAN levels differed in VASP by 0.04 eV, and 47 formation energies by 0.08 (root mean squares; 3 and 6% of that gap).", "lab_check": "No energy or level of this defect in an amorphous film was compared with a measurement, so those and their trends with composition are unchecked. In crystals, the enthalpies of making ZnF₂ and GaF₃ from their metals' oxides and F₂, with O₂ given off, were compared with measured ones, at 298 K and with r²SCAN's harmonic modes. HSE06's were 2.5% off (0.05 eV for each F; a root mean square), within our bar of 0.2 eV, r²SCAN's and DD-PBE0's 3%, and HISS's 6%. HSE06's gap of amorphous InGaZnO₄ is 21% under measured ones, and DD-PBE0's and HISS's are 8 to 9% over.", "cell": {"atoms": "Ga36 Zn36 O90", "side_Å": 12.53, "film's_density_g/cm³": 5.17}, "site": "cell 2, site 115, an O that was chosen at random, apart from its cell's others", "cell's_gap_eV": {"r²SCAN": 1.89, "HSE06": 3.14, "DD-PBE0": 4.41, "HISS": 4.07, "HSE06, relaxed": 3.17}, "calculated_static_permittivity_in_the_correction": 10.8, "charges": [{"charge": "−1", "starting_structures": "45", "it_is": "a fluoride ion", "its_anions": [{"atom": "F", "its_metals_(and_how_many_O_each_has)": "Zn at 2.01 Å (3 O), Zn at 2.03 Å (3 O), Zn at 2.43 Å (4 O)", "Bader_charge_e": -0.8}], "from_the_chosen_site_Å": 5.51, "film's_change": {"furthest_move": "Zn by 1.33 Å", "move_over_0.5_Å": "2 Zn", "bonds_broken": "3 Zn–O", "bonds_made": "2 Zn–O"}, "atoms_within_3.5_Å_xyz": "F 0.00 0.00 0.00; Zn 1.75 0.45 -0.89; Zn -0.15 -1.67 1.15; Zn -1.75 1.67 -0.29; O -0.32 -0.32 2.68; O 1.09 -0.12 -2.63; Zn -1.29 1.26 2.35; O -0.47 2.68 1.21; Zn 1.98 -0.23 2.26; Zn -0.87 0.13 -2.89; O -1.33 1.76 -2.09; O 1.82 2.41 -0.59; O 1.64 -2.12 1.65; O -1.79 -2.50 0.81; O 3.17 -0.14 0.38; O -2.96 0.94 1.05; Ga 1.40 2.92 1.10", "its_own_atoms'_wavenumbers_cm⁻¹": [375, 232, 167], "formation_energy_eV": {"r²SCAN": -4.16, "HSE06": -4.21, "DD-PBE0": -4.85, "HISS": -4.96, "HSE06, relaxed": -4.22}, "of_which_the_images'_correction_in_r²SCAN_eV": 0.13, "to_add_for_a_free_energy_eV": {"against": "1 bar of F₂", "100 °C": 0.31}}], "notes": ["At charge −1, this is the form into which it settled while its hops were searched, 0.04 eV under the first search's lowest in r²SCAN.", "At charge −1, the film doesn't go back once the defect is undone, but in r²SCAN stays 0.16 eV over where it began."], "note_on_the_runs": "A run of rough relaxations has up to four, with the time of all and the steps of the longest.", "run_times": ["rough r²SCAN relaxations of a search, in our DFT code, 15 runs (162 to 163 atoms): 114 to 1,337 s each on 4 vCPUs (AMD EPYC, Intel Xeon).", "relaxations with a learned potential, and not DFT (163 atoms): 6 s on one shared H100.", "r²SCAN relaxation and single point, in our DFT code, 4 runs (162 to 163 atoms): 208 to 538 s each on 8 vCPUs (AMD EPYC, AMD EPYC 9755, Intel Xeon).", "single points in HSE06, DD-PBE0, HISS, with the search for lower states, in our DFT code, 3 runs (162 to 163 atoms): 39 to 49 s each on one H100.", "HSE06 relaxation and single point, in our DFT code, 3 runs (162 to 163 atoms): 22 to 29 s each on one H100.", "r²SCAN force constants by finite differences, in our DFT code, 3 runs (162 to 163 atoms): 244 to 508 s each on 8 vCPUs (AMD EPYC 9755, Intel Xeon).", "the molecule F₂ in each method, with its modes, in our DFT code (2 atoms): 326 s on 8 vCPUs (Intel Xeon).", "single points in r²SCAN, HSE06, DD-PBE0, HISS, with the search for lower states, in our DFT code (162 atoms): 104 s on one H100.", "single points in HSE06, with the search for lower states, in our DFT code (162 atoms): 36 s on one H100."]}